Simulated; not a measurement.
{"formula": "Sr3Ag7Ga2", "space_group": "R-3m", "property": "orbital make-up of the electronic states", "method": {"name": "r²SCAN, with Löwdin's projections of the states", "program": "our DFT code", "known_error": "In our tests on 61 crystals, our DFT code and VASP agreed within 0.05 eV on a centre and 1 point on a share nine times in ten, but another choice of orbitals often changes a share by 10 to 60% of itself, and typically moves a centre by 0.1 eV, or by 0.3 for an early metal's d and 0.7 for a metal's p."}, "notes": ["Our DFT code projects the states on free atoms' orbitals, made orthogonal by Löwdin's method, and our own script averages over energy, so counts and shares are approximate.", "A shell's centre is the mean energy of the middle 80% of its filled states, over all its element's atoms, and its marks are the means around their 10% and 90% points. Its count includes its share of the bonds, so a formally empty shell has one too.", "Energies are from the Fermi level, and states are counted down to −12 eV, or −17 for Ga 4s and Ga 4p. A shell may have gaps between its marks, so its centre is a mean and needn't be a level. Weight in a distant band can pull a mark far out, and the centre too.", "Densities of states are of both spins, and are converged to about 5%, except beside narrow peaks and in dips. Those at the Fermi level are averaged over about 0.1 eV, so beside a steep edge they take in its tail.", "The rest of the states lies in shells that aren't named, such as most elements' outer s, or in no orbital, as between the atoms. Most metals' empty p shells aren't projected on, so their neighbours' counts and shares take in part of that weight.", "The empty d shell of Sr is projected on for the shares, and not for the counts.", "The d shell of Sr is wide enough to take in part of the neighbours' states, so its weight at the Fermi level can be too high."], "structure": {"cell": {"a": 5.851, "c": 27.174}, "sites": [["Sr", "3a", 0, 0, 0], ["Sr", "6c", 0, 0, 0.143], ["Ag", "3b", 0, 0, 0.5], ["Ag", "18h", 0.1658, 0.8342, 0.4125], ["Ga", "6c", 0, 0, 0.3314]], "relaxed_in": "r²SCAN", "starting_structure": "a calculated one from the Alexandria database"}, "values": {"filled_shells": {"Ag 4d": {"electrons_per_atom": 9.8, "centre_eV": -5.07, "lower_mark_eV": -6.0, "upper_mark_eV": -4.2}, "Ga 4s": {"electrons_per_atom": 1.5, "centre_eV": -6.2, "lower_mark_eV": -8.6, "upper_mark_eV": -1.3}, "Ga 4p": {"electrons_per_atom": 2.6, "centre_eV": -2.9, "lower_mark_eV": -6.3, "upper_mark_eV": -0.5}}, "states_at_the_fermi_level_per_eV_per_atom": 0.53, "mean_states_per_eV_per_atom_in_ranges_from_the_fermi_level": {"−1.5 to 0 eV": 0.35, "−0.3 to 0 eV": 0.48, "0 to 0.3 eV": 0.5, "0 to 1.5 eV": 0.47}, "shares_at_the_fermi_level_percent": {"Sr 4d": 41, "Ga 4p": 16, "Ag 4d": 7, "Ga 4s": 3, "the rest": 33}, "states_at_the_fermi_level_per_eV_per_atom_of_its_element": {"Sr 4d": 0.88, "Ag 4d": 0.063, "Ga 4s": 0.092, "Ga 4p": 0.51}}, "ground_state": {"method": "r²SCAN", "program": "our DFT code", "energy_above_hull_meV_per_atom": 93, "magnetic_order": "none"}, "notes_on_the_results": {"notes": ["Within 1.5 eV of the Fermi level the density of states, per eV and atom and averaged over about 0.1 eV, is highest (0.54) at +0.55 eV. Within 1.5 eV of the Fermi level it is lowest (0.23) at −0.70 eV."]}, "run_times": {"this_property": ["Our DFT code, r²SCAN single point with density of states, 2 runs (12 atoms, 7×7×7 k-mesh, 13×13×13 k-mesh for the density of states): 31 to 56 s each on 16 vCPUs.", "Of these, the runs added for the analysis of the shells (methods run: r²SCAN) used 8.3 vCPU-minutes.", "Of these, the runs added for the analysis of the Fermi level (methods run: r²SCAN) used 15 vCPU-minutes.", "A calculation may also rest on runs that weren't added for it."]}}